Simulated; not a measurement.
{"fragment": "Cu(CF2C(O)CHC(CF3)O)", "formula": "CuC5HO2F5", "face": "η₂-CuAl(001)", "about": "Part of a network of reactions for the thermal atomic layer deposition of CuAl on itself. The slab was cut from the crystal at rev-vdW-DF2's lattice (a = 12.064, b = 4.085, c = 6.914 Å), and is 11.3 Å thick, with its lowest 70% of atoms held and Al and Cu outermost. That cell is monoclinic, with β = 124.9°. In rev-vdW-DF2 it had the lowest surface energy of 43 endings of 6 low-index faces that aren't polar, each in its smallest cell, at chemical potentials midway between those of the film's equilibria with its two neighbouring solids. In rev-vdW-DF2's tests of this slab with Cl, CO and an adatom, a finer k-mesh than the energies' moved an energy of adsorption by up to 0.02 eV (1.6%), a wider cell (where the site was the same) by 0.01 eV (1.1%), and more held layers by 0.05 eV (3.6%), where the percentages are of those energies' mean size. The film is taken to be this form of the crystal, though it may grow in another, or be amorphous.", "method": "Plane-wave PAW DFT. rev-vdW-DF2 made the structures and vibrations, from starts that learned potentials proposed, and r²SCAN+rVV10, optB88-vdW and RPBE are single points on those structures. optB88-vdW is close kin to rev-vdW-DF2, so their agreement shows little, and RPBE has no dispersion, so it binds large fragments too weakly. A star marks what is adsorbed. Each fragment is alone in its cell on a clean face, where a film that grows is crowded and rough. Energies are electronic, with no zero-point energy unless they say so. The slab is Al72Cu66, with its lowest 96 atoms held, in a cell of 1.48 nm² by 30 Å, with a dipole correction. Its k-mesh is 2×2 shifted for structures and 3×3 shifted for energies, which are extrapolated from a Gaussian smearing of 0.2 eV. Each energy had a search for lower electronic states. rev-vdW-DF2's also tested for a magnet, and the other methods have spin only where it found one. Free molecules and solids were relaxed in rev-vdW-DF2 too, in cells and meshes of their own, and each method has one cutoff for them and the slab. Atoms count as bonded within 1.22 times the sum of their covalent radii plus 0.1 Å, and hollows of different stacking aren't told apart. Wavenumbers are with the slab held still, so by the reduced mass the stretch of a bond to one of its atoms is too low, by up to about half where that atom is much the lighter.", "search": "The learned potential PET-MAD relaxed 112 starts, which were made by docking it at random sites. It then tried 96 changes to the lowest. Another learned potential relaxed 144 more starts. DFT relaxed 3 of the proposed structures.", "known_errors": ["Against 9 binding energies of H, O and small molecules on Ru, Rh and Ir, derived from measurements, the mean absolute error was 0.33 eV (29% of the mean size) in rev-vdW-DF2, 0.49 (43%) in r²SCAN+rVV10, 0.33 (29%) in optB88-vdW and 0.29 (25%) in RPBE. In rev-vdW-DF2, all of them were too strong. RPBE's error is mostly that of NH₃ and two alkanes, which it binds too weakly or not at all. In rev-vdW-DF2, 7 differences between them of over 0.2 eV (0.61 on average) were 25% off, and 100% had the right sign. So rev-vdW-DF2 missed our pass mark (0.2 eV and 25%, with differences under 50% off and 85% right in sign). Trends between faces are barely tested. No measured case had a halogen, a precursor or a large ligand, or was on Mo or a compound.", "In all 26 whole reactions that were checked against tabulated enthalpies (of metal halides, carbonyls and RuO₄), all four methods put the way from the gaseous precursor to the film too far uphill, by a mean 1.6 to 1.9 eV a molecule (47% to 57% of the mean size). Their spread doesn't show this error, and how it's shared among the steps is unknown.", "A random 75 early fragments were searched again, about three times as hard and from another seed. In rev-vdW-DF2 that found a state over 0.1 eV lower (3% of a mean formation energy) in 6 of them, by at most 0.8 eV. The larger ones among them had had about 50 to 65 starts on PET-MAD, where later ones have 112."], "first_starts_that_became_something_else_on_PET-MAD": {"Cu(CF3C(O)CHC(CF)O)* + F*": 26, "Cu(CF2C(O)CHC(CF2)O)* + F*": 13, "Cu(CF3C(O)CHC(CF)O)F*": 5, "Cu(CC(O)CHC(CF3)O)* + 2 F*": 4, "others": 8}, "formation_energy_eV": {"reaction": "Cu(solid) + 2 H2O(g) + 5 CH4(g) + 5 HF(g) → Cu(CF2C(O)CHC(CF3)O)* + 14 H2(g)", "rev-vdW-DF2": 7.52, "r²SCAN+rVV10": 8.29, "optB88-vdW": 7.0, "RPBE": 10.23, "range": "3.23 eV, 39% of their mean size (1.29 eV without RPBE)", "signs": "agree"}, "in_rev-vdW-DF2": {"bonded": "Cu to 3 Al and 2 Cu; O to 1 Al (×2); C to 1 Al", "bonds_to_the_slab_Å": {"Cu1–Cu(s)": [2.42, 2.55], "Cu1–Al(s)": [2.44, 2.63, 2.76], "O2–Al(s)": [1.85], "O7–Al(s)": [1.89], "C12–Al(s)": [2.13]}, "own_bonds_Å": {"O2–C3": 1.32, "C3–C4": 1.42, "C4–C6": 1.37, "Cu1–O7": 2.06, "C6–O7": 1.34, "C6–C8": 1.51, "C8–F9": 1.36, "C8–F10": 1.35, "C8–F11": 1.37, "C3–C12": 1.47, "C12–F13": 1.41, "C12–F14": 1.38}, "bader_charge_e": -2.2, "bader_charges_e": {"Cu1": -0.06, "O2": -1.32, "C3": 0.65, "C4": 0.0, "C6": 0.6, "O7": -1.31, "C8": 1.73, "F9": -0.62, "F10": -0.63, "F11": -0.63, "C12": 0.58, "F13": -0.66, "F14": -0.64}, "work_function_eV": {"clean": 4.1, "with_it": 4.56}, "d_band_centre_of_the_bonded_atoms_when_clean_eV": -3.66, "largest_move_of_a_slab_atom_Å": 0.31, "poses_and_their_eV_above_it_on_the_structures_mesh": [["Cu to 3 Al and 2 Cu; O to 1 Al (×2); C to 1 Al", 0.0], ["Cu to 3 Al and 2 Cu; O to 1 Al (×2)", 0.19]], "structure_Å": "Cu1 0.00 0.00 1.27; O2 -0.48 2.16 1.77; C3 0.30 3.02 2.39; C4 1.40 2.59 3.16; H5 1.78 3.27 3.93; C6 2.02 1.38 3.01; O7 1.86 0.55 1.97; C8 3.07 0.88 3.98; F9 2.74 -0.34 4.47; F10 3.23 1.72 5.03; F11 4.28 0.75 3.37; C12 0.09 4.45 2.12; F13 -1.27 4.82 2.18; F14 0.74 5.26 3.03; Cu(s) 0.11 0.23 -1.27; Al(s) 0.02 -2.03 -0.08; Al(s) -1.25 2.00 0.09; Cu(s) -2.00 -0.51 0.00; Al(s) 2.37 0.94 0.20; Al(s) 0.95 4.78 0.20"}, "run_times": ["a search for a fragment's poses with the learned potential PET-MAD (152 atoms): 2,344 s on 16 vCPUs (Intel Xeon).", "relaxations with a learned potential, and not DFT (152 atoms): 21 s on one shared H100.", "rev-vdW-DF2 relaxation of a slab, 4 runs (138 to 152 atoms): 83 to 995 s each on 16 vCPUs (AMD EPYC, Intel Xeon).", "rev-vdW-DF2 single point on a slab, with a search for lower electronic states, 3 runs (138 to 152 atoms): 58 to 3,271 s each on 16 vCPUs (AMD EPYC, Intel Xeon).", "r²SCAN+rVV10 single point on a slab, with a search for lower electronic states, 2 runs (138 to 152 atoms): 311 to 454 s each on 16 vCPUs (AMD EPYC).", "optB88-vdW single point on a slab, with a search for lower electronic states, 2 runs (138 to 152 atoms): 238 to 268 s each on 16 vCPUs (Intel Xeon).", "RPBE single point on a slab, with a search for lower electronic states, 2 runs (138 to 152 atoms): 166 to 310 s each on 16 vCPUs (Intel Xeon).", "rev-vdW-DF2 force constants of an adsorbate by finite differences in the DFT code, 3 runs (152 atoms): 954 to 2,690 s each on 16 vCPUs (AMD EPYC, Intel Xeon)."]}